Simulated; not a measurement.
{"formula": "SrBiS2F", "space_group": "P4/nmm", "property": "electronic permittivity and Born charges", "method": {"name": "HSE06 perturbation theory, with the ions held, on the structure from r²SCAN+rVV10", "program": "dft", "known_error": "In our tests of HSE06 on 19 crystals without moments, the electronic permittivity was typically 2% from the measured one, and at worst 35% too low."}, "notes": ["The indices and the reflectance, at normal incidence, hold well below the gap and above the vibrations, and the polarisability is by Clausius and Mossotti's relation. A single permittivity is a mean over directions, and the single index and the reflectance follow from the mean electronic permittivity. The principal indices are listed lowest first, and the birefringence is their spread.", "Tensors have x along a and y in the plane of a and b, and a Born tensor is that of the atom at its site's listed position, with a row for each direction of the field. An element's sites are numbered in the structure's order.", "The remaining notes are on the crystal's structure and ground state.", "The ground state's two gaps alone don't show whether spin–orbit coupling has inverted the bands.", "Without spin–orbit coupling, the gap in r²SCAN+rVV10 of a compound of Pb, Bi or Po can be far wider than the real one, as it is in PbTe and Bi₂Te₃.", "With spin–orbit coupling a gap in r²SCAN+rVV10 is usually too narrow, unless the bands are inverted, so it needn't be nearer the real one than the gap without."], "caution": "Some of these results are doubtful; see the notes after them.", "values": {"electronic_permittivity": 9.78, "refractive_index": 3.13, "principal_refractive_indices": [2.182, 3.504, 3.504], "birefringence": 1.322, "reflectance_below_the_gap": 0.266, "electronic_polarisability_Å3_per_formula_unit": 20.1, "electronic_permittivity_tensor": [[12.3, 0, 0], [0, 12.3, 0], [0, 0, 4.76]], "born_charges_e": [{"site": "Sr", "mean": 2.89, "tensor": [[2.51, 0, 0], [0, 2.51, 0], [0, 0, 3.65]]}, {"site": "Bi", "mean": 5.5, "tensor": [[6.93, 0, 0], [0, 6.93, 0], [0, 0, 2.65]]}, {"site": "S1", "mean": -4.96, "tensor": [[-6.87, 0, 0], [0, -6.87, 0], [0, 0, -1.14]]}, {"site": "S2", "mean": -1.7, "tensor": [[-1.3, 0, 0], [0, -1.3, 0], [0, 0, -2.49]]}, {"site": "F", "mean": -1.74, "tensor": [[-1.27, 0, 0], [0, -1.27, 0], [0, 0, -2.67]]}]}, "structure": {"origin_choice": 2, "cell": {"a": 4.03, "c": 13.905}, "sites": [["Sr", "2c", 0.25, 0.25, 0.1031], ["Bi", "2c", 0.25, 0.25, 0.6315], ["S", "2c", 0.25, 0.25, 0.3892], ["S", "2c", 0.25, 0.25, 0.81], ["F", "2a", 0.75, 0.25, 0]], "relaxed_in": "r²SCAN+rVV10", "starting_structure": "a measured one from the Crystallography Open Database"}, "ground_state": {"method": "r²SCAN+rVV10", "program": "dft", "energy_above_hull_meV_per_atom": 0, "magnetic_order": "none"}, "notes_on_the_results": {"notes": ["Where the gap without exact exchange is narrow or closed, as it is here, HSE06's electronic permittivity can be far off. In our test on PbS, as HSE06 relaxed it, it was 24% too low.", "Spin–orbit coupling more than halves the gap in r²SCAN+rVV10, so these values, which leave it out, may be far off.", "The structure's stability wasn't tested in HSE06. In r²SCAN+rVV10 a vibration at Γ is imaginary, at 70i cm⁻¹."]}, "run_times": {"this_property": ["HSE06 single point (10 atoms, 32 k-points): 37 s on 16 vCPUs (Intel Xeon).", "HSE06 DFPT permittivity and Born charges with their ground state (10 atoms, 32 k-points, 576-point k-mesh for the field's response in a reduced basis, 9-point k-mesh for the exact exchange in that response): 13 min on 32 vCPUs (AMD EPYC).", "Together these used 7.0 vCPU-hours."]}}